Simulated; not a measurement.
{"formula": "WGe2", "space_group": "I4/mmm", "property": "electron–phonon coupling and superconductivity", "method": {"name": "Harmonic phonons and their coupling to the electrons by linear response in r²SCAN, without spin–orbit coupling, and then the isotropic Eliashberg equations, with an assumed μ* of 0.13, the conventional value (arXiv:cond-mat/9604124), which we take at the phonons' root mean square energy", "program": "dft", "known_error": "In our tests on 39 superconductors it gave 0.3 to 5.5 times the measured transition temperature, and typically 1.3 times, on 20 its λ was typically 1.5 times the value inferred from experiment, and a few metals that hardly superconduct, or don't, got transitions of up to 12 K."}, "notes": ["The mesh of phonons stands for a supercell 12 Å wide. The electrons' smearing of 0.4 eV, with which the phonons were calculated, can hide a weak charge-density wave. For the sums over the Fermi surface, the phonons and their coupling were interpolated onto a much denser mesh.", "Spin–orbit coupling is left out, which may matter with W.", "A transition temperature of zero means that none was found down to 0.1 K.", "The remaining notes are on the crystal's structure and ground state.", "The measured crystal that matches it was made under high pressure, and may be only metastable at normal pressure.", "A real form can lie above another if it is made at high pressure or temperature. DFT can also misrank two forms, as r²SCAN puts rutile above anatase, and hcp Co above bcc."], "caution": "Some of these results are doubtful; see the notes after them.", "structure": {"cell": {"a": 3.323, "c": 8.179}, "sites": [["W", "2a", 0, 0, 0], ["Ge", "4e", 0, 0, 0.3377]], "relaxed_in": "r²SCAN", "starting_structure": "a calculated one from the Materials Project"}, "values": {"electron_phonon_coupling_lambda": 0.2, "lambda_by_the_element_that_moves": {"W": 0.11, "Ge": 0.09}, "three_lowest_branches_share_of_lambda_percent": 59, "most_strongly_coupled_share_of_the_zone_that_gives_half_of_lambda_percent": 19, "superconducting_temperature_K": 0.0, "superconducting_temperature_at_other_mu_star_K": {"0.10": 0, "0.16": 0}, "superconducting_temperature_anisotropic_K": 0.0, "sommerfeld_coefficient_with_phonon_enhancement_mJ_per_K2_per_mol_of_formula_units": 1.5, "states_of_both_spins_at_fermi_level_per_eV_per_atom": 0.17, "plasma_energy_eV": 2.8, "root_mean_square_fermi_speed_1e6_m_per_s": 0.52, "coupling_weighted_logarithmic_mean_phonon_energy_meV": 17, "coupling_weighted_root_mean_square_phonon_energy_meV": 19, "lambda_times_mean_square_phonon_energy_meV2": 73, "phonon_energy_below_which_half_of_lambda_lies_meV": 16, "highest_phonon_energy_meV": 34}, "ground_state": {"method": "r²SCAN", "program": "dft", "energy_above_hull_meV_per_atom": 127, "magnetic_order": "none"}, "notes_on_the_results": {"notes": ["The density of states is averaged over much less than 0.1 eV, and a mean over that range differs from it.", "With an eighth of the points on the mesh for the Fermi surface, λ comes out 11% higher. That is usually mostly the coarser mesh's own error, and no error bar. The full mesh's density of states is within 3% of the converged one. There were 2 runs, in which the phonons' mesh, the k-points and the Fermi surface's mesh stood for supercells of the following widths. At 12, 37 and 100 Å, the Fermi surface wasn't well resolved, and λ was 0.21. The run at 12, 37 and 150 Å gave this result. The phonons' own mesh wasn't refined. At q = (0.5, 0, 0.5) in the reciprocal axes of the cell that is given, where a distortion would double the primitive cell, the phonons are merely interpolated, so an instability there could be missed.", "The remaining notes are on the crystal's structure and ground state.", "Another structure of this formula, one from the Materials Project in space group Pnma, lies 58 meV per atom below the crystal."]}, "run_times": {"this_property": ["r²SCAN single point (3 atoms, 200 k-points): 2 s on 4 vCPUs (AMD EPYC).", "r²SCAN relaxation, 2 runs (3 atoms, 3 steps): 4 s (864 k-points) and 10 s (4,608 k-points) on 4 vCPUs.", "r²SCAN DFPT electron–phonon coupling with its ground state, Boltzmann resistivity and Eliashberg equations (3 atoms, 864 k-points, 32-point q-mesh, 16,384-point fine k- and q-mesh): 22 min on 16 vCPUs (AMD EPYC).", "r²SCAN DFPT electron–phonon coupling with its ground state, Boltzmann resistivity and Eliashberg equations (3 atoms, 864 k-points, 32-point q-mesh, 55,296-point fine k- and q-mesh): 15 min on 60 vCPUs (Intel Xeon).", "Together these used 21 vCPU-hours."]}}